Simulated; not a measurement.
{"formula": "CaYMg2", "space_group": "P4/mmm", "property": "optical response and colour of a metal", "method": {"name": "r²SCAN", "program": "dft", "known_error": "In our tests on 21 metals, its reflectance near 633 nm missed the measured one by 4 percentage points in the median, but by 19 to 28 in copper, TiN and AuAl₂, and in an earlier test by 38 in VN."}, "notes": ["The spectrum is that of independent particles, without local fields or spin–orbit coupling. The free electrons' damping isn't calculated, but taken as 0.1 eV. The transitions between bands are smeared by 0.1 eV, and their lifetimes, which would smooth peaks and dips, are left out.", "A reflectance is a flat surface's at normal incidence, and the colour is that of its mirror reflection in daylight. They and ε are means over polarisations. The film is free-standing and has that mean ε, and the sunlight is AM1.5G. The sphere is far smaller than the wavelength, and a value for a range is a mean over photon energy. The dip is the lowest clear local minimum from 390 to 750 nm, and its place is only rough.", "The lowest plasmon is taken as the first energy at which ε₁ rises through zero with an ε₂ under 2, or under 5 if that zero is sharp. The strongest peak of energy loss can lie far higher. Over 8 eV ε₁ often grazes zero, so the plasmon can be many eV wide, and another zero could have counted. Its energy hasn't been tested against measurement."], "caution": "The crystal's structure or ground state is in some doubt; see the notes after the results.", "values": {"unscreened_plasma_energy_of_free_electrons_eV": 3.6, "least_unscreened_plasma_energy_over_polarisations_eV": 3.01, "polarisation_of_plasmon_and_onset": "along c", "lowest_plasmon_eV": 10.63, "interband_onset_eV": null, "reflectance_percent": {"450 nm": 46, "550 nm": 49, "633 nm": 57, "650 nm": 59}, "permittivity_at_633_nm": {"ε1": -5.9, "ε2": 10}, "dip_in_reflectance": {"wavelength_nm": 440, "reflectance_percent": 45}, "interband_ε2": {"0.5 eV": 66, "0.75 eV": 37, "1 eV": 18, "1.25 eV": 16, "1.5 eV": 16, "2 eV": 9.7, "3 eV": 11, "5 eV": 3.3}, "plasmonic_quality_−ε1/ε2_at_633_nm": 0.57, "colour_CIELAB": {"L*": 76, "a*": 4, "b*": 3, "C*": 5}, "sunlight_absorbed_by_an_opaque_piece_percent": 40, "daylight_through_a_10_nm_film_percent": 40, "width_of_hyperbolic_range_eV": 0.0, "absorption_of_a_small_sphere_in_water_um2_per_um3": {"400 to 700 nm": 26, "700 to 1350 nm": 7.8}, "mean_interband_ε2_from_800_to_2500_nm": 26}, "structure": {"cell": {"a": 5.523, "c": 3.837}, "sites": [["Ca", "1a", 0, 0, 0], ["Y", "1c", 0.5, 0.5, 0], ["Mg", "2e", 0, 0.5, 0.5]], "relaxed_in": "r²SCAN", "starting_structure": "a calculated one from the Alexandria database"}, "ground_state": {"method": "r²SCAN", "program": "dft", "energy_above_hull_meV_per_atom": 12, "magnetic_order": "none"}, "notes_on_the_results": {"notes": ["The free electrons' plasma energy is 3.60 eV (3.0 across c and 4.6 along c). The plasmon is given for light polarised along c, where the crystal conducts best. With the transitions between bands, the lowest plasmon lies at 10.63 eV, where that polarisation's ε₁ rises through zero and ε₂, with the free electrons' part, is 0.15.", "Up to 8 eV, the mean ε₂ of the transitions between bands has a local peak of 4.7 at 5.8 eV. For light polarised along c, the ε₂ of the transitions between bands is already over 1 at 0.3 eV, the lowest energy that is looked at, so no onset is given. A clear window, in which it stays under 1 just above the plasmon, is looked for only where the plasmon lies under 5 eV.", "At 633 nm, depending on the polarisation, it reflects 59% across c and 53% along c, a contrast of 7 points by the unrounded values.", "Between 0.5 and 5 eV, a small sphere of it in water absorbs with its most prominent peak at 4.17 eV, where its cross-section for each volume is 147 μm² per μm³ and ε is −3.0 + 2.5i. The sphere's plasmon needs ε₁ near −3.5 and a small ε₂.", "The remaining notes are on the crystal's structure and ground state.", "Learned potentials relaxed some other structures of this formula and put them higher, and DFT didn't calculate them, so one may still be lower."]}, "run_times": {"this_property": ["r²SCAN single point with independent-particle optics (4 atoms, 504 k-points, 252-point k-mesh for the optics, 65 bands, k·p interpolation between the k-points): 26 s on 4 vCPUs (AMD EPYC)."]}}